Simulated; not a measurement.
{"formula": "AuAlSe2", "space_group": "P4_2/m", "property": "surface energy and band edges", "of": {"face": "(1 0 1)", "termination": "Se, with AlSe at 0.29 Å beneath it as cut"}, "method": {"name": "r²SCAN+rVV10 on a slab, with HSE06 for the band edges that are marked so", "program": "dft", "known_error": "In our tests on ten faces, ionisation energies were on average 0.4 eV off in HSE06 and 0.8 in r²SCAN, and up to 1.1 and 1.7 too low (MgO), and seven faces' affinities 0.3 and 0.4 eV off on average, and up to 0.9 and 1.2; the surface energy is untested."}, "notes": ["The band edges are the crystal's own, and leave out the face's states in the gap.", "The cut breaks 3.9 Al–Se (2.43 Å) bonds per nm², for the two new faces together.", "The slab is bare and stoichiometric. A learned potential (PET-OMat) chose its cut and starting positions, from which r²SCAN+rVV10 relaxed it, with its middle held. A reconstruction may have been missed.", "The remaining notes are on the crystal's structure and ground state.", "The gap in r²SCAN+rVV10 is typically 20 to 30% too narrow, by our tests.", "With spin–orbit coupling a gap in r²SCAN+rVV10 is usually too narrow, so it needn't be nearer the real one than the gap without."], "caution": "The crystal's structure or ground state is in some doubt; see the notes after the results.", "structure": {"cell": {"a": 5.921, "c": 6.271}, "sites": [["Au", "2c", 0, 0.5, 0], ["Al", "2e", 0, 0, 0.25], ["Se", "4j", 0.2571, 0.18, 0]], "relaxed_in": "r²SCAN+rVV10", "starting_structure": "a calculated one from the Open Quantum Materials Database", "slab": {"atoms": 40, "thickness_A": 21.5, "surface_cell": {"a": 5.92, "b": 8.62, "gamma": 90.0}}}, "values": {"surface_energy_J_per_m2": 0.45, "ionisation_energy_eV": 6.37, "electron_affinity_eV": 3.52, "ionisation_energy_hse06_eV": 6.71, "electron_affinity_hse06_eV": 3.31, "gap_at_face_eV": 2.41, "filled_surface_states_above_valence_top_eV": 0.21, "empty_surface_states_below_conduction_bottom_eV": 0.23, "tensile_surface_stress_averaged_over_directions_N_per_m": 0.3, "outer_atoms_move_out_from_slab_middle_A": {"Se": 0.33}}, "ground_state": {"method": "r²SCAN+rVV10", "program": "dft", "energy_above_hull_meV_per_atom": 66, "magnetic_order": "none"}, "notes_on_the_results": {"notes": ["The values leave out spin–orbit coupling, which takes the crystal's gap from 2.85 to 2.74 eV, and can move both band edges.", "The remaining notes are on the crystal's structure and ground state.", "Another structure of this formula, one built by analogy with a form of AuAlTe₂, in space group Ibam, lies 65 meV per atom below the crystal."]}, "run_times": {"this_property": ["The learned potential PET-OMat, first guess at the structure, which DFT may not use (8 atoms): 12 s on 4 vCPUs (Intel Xeon).", "The learned potential PET-OMat, screening and relaxations of candidate slabs, 3 runs (at most 128 atoms): from 39 s (1 face) to 6.5 min (13 faces) on 16 vCPUs, summing to 8.1 min.", "r²SCAN+rVV10 relaxation in a fixed cell, 6 runs (cell with vacuum): from 20 s (24 atoms, 6 k-points, 6 steps) to 96 s (64 atoms, 4 k-points, 6 steps) on 16 vCPUs (Intel Xeon), summing to 5.3 min.", "r²SCAN+rVV10 single point, 9 runs (cell with vacuum): from 14 s (24 atoms, 6 k-points) to 63 s (64 atoms, 6 k-points) on 16 vCPUs (Intel Xeon), summing to 4.8 min.", "r²SCAN+rVV10 single point, 3 runs: from 11 s (8 atoms, 72 k-points) to 29 s (16 atoms, 45 k-points) on 4 vCPUs (Intel Xeon), summing to 59 s.", "r²SCAN+rVV10 single point with band energies, 3 runs (cell with vacuum): from 56 s (64 atoms, 9 k-points, bands at 13 k-points) to 2.1 min (40 atoms, 12 k-points, bands at 29 k-points) on 16 vCPUs (Intel Xeon), summing to 4.9 min.", "r²SCAN+rVV10 single point with band energies, 2 runs (8 atoms, bands at 1 k-point): 7 s (32 k-points) and 8 s (54 k-points) on 4 vCPUs (Intel Xeon).", "HSE06 single point with band energies (8 atoms, 54 k-points, bands at 4 k-points): 20 s on 16 vCPUs (Intel Xeon).", "HSE06 single point, 3 runs (cell with vacuum): from 62 s (24 atoms, 6 k-points) to 2.6 min (40 atoms, 4 k-points) on 16 vCPUs (Intel Xeon), summing to 5.8 min.", "Together these used 7.9 vCPU-hours.", "These runs were for 3 cuts of its faces together."]}}